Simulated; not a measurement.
{"formula": "LaPd7Zn5", "space_group": "Imm2", "property": "optical response and colour of a metal", "method": {"name": "r²SCAN", "program": "dft", "known_error": "In our tests on 21 metals, its reflectance near 633 nm missed the measured one by 4 percentage points in the median, but by 19 to 28 in copper, TiN and AuAl₂, and in an earlier test by 38 in VN."}, "notes": ["The spectrum is that of independent particles, without local fields or spin–orbit coupling. The free electrons' damping isn't calculated, but taken as 0.1 eV. The transitions between bands are smeared by 0.1 eV, and their lifetimes, which would smooth peaks and dips, are left out.", "A reflectance is a flat surface's at normal incidence, and the colour is that of its mirror reflection in daylight. They and ε are means over polarisations. The film is free-standing and has that mean ε, and the sunlight is AM1.5G. The sphere is far smaller than the wavelength, and a value for a range is a mean over photon energy.", "r²SCAN misplaces the f levels of La, so the transitions from or to them are unreliable.", "The lowest plasmon is taken as the first energy at which ε₁ rises through zero with an ε₂ under 2, or under 5 if that zero is sharp."], "values": {"unscreened_plasma_energy_of_free_electrons_eV": 3.91, "least_unscreened_plasma_energy_over_polarisations_eV": 3.77, "polarisation_of_plasmon_and_onset": "none, as they are those of the mean ε", "lowest_plasmon_eV": null, "interband_onset_eV": null, "reflectance_percent": {"450 nm": 52, "550 nm": 55, "633 nm": 56, "650 nm": 56}, "permittivity_at_633_nm": {"ε1": -3.4, "ε2": 18}, "interband_ε2": {"0.5 eV": 118, "0.75 eV": 53, "1 eV": 36, "1.25 eV": 25, "1.5 eV": 21, "2 eV": 18, "3 eV": 13, "5 eV": 5.9}, "plasmonic_quality_−ε1/ε2_at_633_nm": 0.18, "colour_CIELAB": {"L*": 79, "a*": 0, "b*": 3, "C*": 3}, "sunlight_absorbed_by_an_opaque_piece_percent": 37, "daylight_through_a_10_nm_film_percent": 26, "width_of_hyperbolic_range_eV": 0.0, "absorption_of_a_small_sphere_in_water_um2_per_um3": {"400 to 700 nm": 17, "700 to 1350 nm": 5.5}, "mean_interband_ε2_from_800_to_2500_nm": 43}, "structure": {"cell": {"a": 5.265, "b": 8.841, "c": 8.784}, "sites": [["La", "2a", 0, 0, 0], ["Pd", "2a", 0, 0, 0.3384], ["Pd", "2a", 0, 0, 0.6518], ["Pd", "2b", 0, 0.5, 0.7201], ["Pd", "4d", 0, 0.2867, 0.4866], ["Pd", "4d", 0, 0.3437, 0.9973], ["Zn", "2b", 0, 0.5, 0.2613], ["Zn", "8e", 0.2466, 0.2513, 0.7423]], "relaxed_in": "r²SCAN", "starting_structure": "a calculated one from the Alexandria database"}, "ground_state": {"method": "r²SCAN", "program": "dft", "energy_above_hull_meV_per_atom": 80, "magnetic_order": "none"}, "notes_on_the_results": {"notes": ["The free electrons' plasma energy is 3.91 eV (4.0 along a, 4.0 along b and 3.8 along c). The mean ε₁ first rises through zero at 6.97 eV, but with an ε₂ of 2.7 that is too damped to count as a plasmon. With such a loss a zero counts only if its width is under a fifth of its energy, and this one's width is 5.25 eV. The mean ε has no plasmon up to 24 eV.", "The mean ε₂ of the transitions between bands is already over 1 at 0.3 eV, the lowest energy that is looked at, so no onset is given.", "At 633 nm, depending on the polarisation, it reflects 53% along a, 56% along b and 60% along c, a contrast of 7 points.", "The absorption of a small sphere of it in water has no strong, clear peak between 0.5 and 5 eV, but rises to 91 μm² per μm³ by 5 eV. The sphere's plasmon needs ε₁ near −3.5 and a small ε₂.", "From 6.78 eV to 7.25 eV, ε₁ is negative for one polarisation and positive for another, and that is the widest of several such stretches. But to count as hyperbolic it has to be larger in size than ε₂ in both, and no such range is 0.05 eV wide. Within that stretch it comes nearest at 7.01 eV, where ε is −0.27 + 2.6i along a, 0.27 + 2.6i along b and 0.13 + 3.0i along c."]}, "run_times": {"this_property": ["r²SCAN single point with independent-particle optics (13 atoms, 320 k-points, 80-point k-mesh for the optics, 209 bands, k·p interpolation between the k-points): 4.2 min on 4 vCPUs (Intel Xeon)."]}}